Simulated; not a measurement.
{"formula": "Sm2O2(CN2)", "space_group": "P-3m1", "property": "barrier to an ion's migration", "of": {"ion": "Sm", "charge": 3, "mechanism": "vacancy", "path": "the easiest"}, "method": {"name": "HSE06 in a supercell, on paths from nudged elastic bands in the learned potential PET-OMat", "program": "Our DFT code, with UPET 0.3.1 and ASE 3.30 for the paths", "known_error": "In our tests on 21 barriers of charged defects in insulators, nearly all of them vacancies, HSE06 missed the measured one by 0.16 eV on average and was too low in 17, where r²SCAN missed by 0.13 eV; none of those had a charge of over 2, for which supercells err more; the highest of those barriers is about 2.7 eV."}, "notes": ["The barrier is the least energy, above the lowest form of one isolated vacancy, at which the hops that were found join into an endless path. The energy to make the vacancy, its binding to other defects, and zero-point motion are left out.", "The potential's own figures come from structures that the learned potential PET-OMat relaxed and DFT didn't. The potential was trained on PBE, and has no notion of charge.", "HSE06 samples the supercell's whole zone with one special k-point.", "The limiting hop is that of DFT's path, and needn't be the one that sets the potential's own barrier.", "Fixed settings of the search for hops, unless a run says otherwise: BFGS relaxes the defect's forms to 0.015 eV/Å or for 150 steps, whichever comes first. Each hop is first relaxed halfway along, in up to 5 of the roomiest ways past the atoms in between. Only hops that may bear on a barrier, and a few more, get a band, by one of those ways. Another way gets one only if its middle lies below that band's top, so a lower way can be missed. A band starts with 5 to 9 images between its ends, and has springs of 1 eV/Å² and the improved tangent. FIRE moves it to 0.3 eV/Å or for 25 steps, and then, with its top image climbing and looser limits for the others, to 0.04 eV/Å or for 80 steps. A band that passes a resting place is split there. A top image that hasn't settled is then moved on its own, by BFGS. A hop is given up if its ends relax to other places, if over 0.12 eV/Å is left on its top image, or if an atom jumps over 2.2 Å between images. In a larger cell BFGS relaxes each form and saddle to 0.01 eV/Å or for 110 steps, with a saddle kept from moving along its unstable mode, or along its band if none is found. It counts as lost there if its fastest atom's distance to one of its 4 nearest neighbours changes by over 0.3 Å. Any band still running 120 minutes into the search is stopped, and so is any relaxation at 180 minutes.", "Fixed settings of the denser bands in PET-OMat: up to 12 hops that still have no saddle, and may decide the easiest path or the barrier that was asked for, get such bands from two starts, and keep the lower. Those have 7 to 35 images between their ends, whatever number the run has set, and springs of 5 eV/Å². FIRE moves them whole for up to 250 steps, and only then do their top images climb, by BFGS. They are given up 220 minutes into the search, and in this potential the search's other two limits on time are 180 minutes longer than usual.", "Fixed settings of DFT's correction of a hop: it takes up to 10 quasi-Newton steps, which start from the potential's force constants and move no atom over 0.2 Å. They end once the next is predicted to change the energy by under 0.02 eV, or 0.06 after the last that is allowed, and that change is added. A saddle whose first forces reach 0.15 eV/Å (rms) is also tested by a step off it, if any step is left. HSE06 takes its own such steps after the semilocal functional's, from that one's geometry and force constants wherever it has settled the cell.", "The remaining notes are on the crystal's structure and ground state.", "Sm is calculated as trivalent, with its 4f electrons held in the core, so their moment and levels are left out. Its PAW file is pslibrary's, regenerated with an added f projector that was set by agreement with VASP.", "Sm's empty 4f level may really lie below the conduction band, and narrow the gap.", "The gap in r²SCAN is usually too narrow, unless a real 4f level lies inside it."], "caution": "Some of these results are doubtful; see the notes after them.", "values": {"barrier_eV": 2.81, "path_crosses_the_crystal": "in the ab plane", "hops_calculated_in_DFT": [{"between": "two Sm sites", "length_Å": 3.83, "direction": "along a", "saddle_above_the_lowest_form_eV": 2.81}, {"between": "two Sm sites", "length_Å": 3.7, "direction": "along ⟨1 −1 1⟩", "saddle_above_the_lowest_form_eV": 3.29}], "neighbours_of_the_moving_ion": {"at_the_limiting_saddle": "3 O at 2.12 to 2.38 Å and 1 N at 2.37 Å", "nearest_other_atom_there": "O at 2.57 Å", "nearest_O_there_had_they_not_moved": "1.69 to 2.57 Å", "nearest_O_when_it_is_on_its_lattice_site": "4 at 2.30 to 2.34 Å"}, "by_the_learned_potential_alone": {"barrier_without_size_correction_eV": 2.54, "energies_along_the_limiting_hop_without_size_correction_eV": [0.0, 0.33, 1.73, 2.59, 2.46, 2.59, 1.76, 0.32, 0.0], "limiting_hop_bows_by_Å": 0.7}}, "structure": {"cell": {"a": 3.828, "c": 8.269}, "sites": [["Sm", "2d", "1/3", "2/3", 0.3207], ["C", "1a", 0, 0, 0], ["O", "2d", "1/3", "2/3", 0.6031], ["N", "2c", 0, 0, 0.1485]], "relaxed_in": "r²SCAN", "starting_structure": "a calculated one from the Materials Project"}, "ground_state": {"method": "r²SCAN", "program": "our DFT code", "energy_above_hull_meV_per_atom": 0, "magnetic_order_without_4f_moments": "none"}, "repeats": [{"of": "a search for hops corrected in HSE06", "report": ["It gave no result. No second code can treat these elements with HSE06."]}], "notes_on_the_results": {"notes": ["The supercell has 63 atoms and repeats every 10.6 Å, with the crystal's lattice held. The vacancy is made by removing Sm³⁺, against a uniform background charge, so no polaron goes with it. A real vacancy may take a lower charge than that. The lattice is r²SCAN's, and HSE06's own could give another barrier. The potential has no notion of charge, so its own energies may be those of another charge.", "The barrier isn't corrected for the strain between the defect and its periodic copies, which is often worth 0.1 eV. The potential's correction, from a cell of 252 atoms (15.6 Å), wasn't applied, since not every form and saddle could be followed into that cell. By a sum over point charges, the charge's interaction with its copies makes the barrier too high by about 1.7 eV divided by the static permittivity, which wasn't calculated.", "In the potential, and before any correction for the cell's size, the limiting hop has a resting place on the way, 0.13 eV below the saddle.", "For comparison, r²SCAN by our DFT code puts the limiting saddle 2.81 eV above the same form of the vacancy, in the same supercell, where HSE06 has 2.81.", "On the vacancy as r²SCAN had relaxed it, HSE06 found forces of 0.26 eV/Å (rms), and took 1 step, which moved atoms by up to 0.06 Å. On the saddle as r²SCAN had relaxed it, HSE06 found forces of 0.29 eV/Å (rms), and took 1 step, which moved atoms by up to 0.10 Å.", "In the supercell the potential has 2.54 eV for the saddle that limits its own easiest path, and on the same structures, with no atom moved, a second potential, MACE-MPA-0, has 3.16 eV.", "The search follows a limited number of forms and hops, and can miss a lower path. Of 4 candidate hops, 2 were followed to a saddle."]}, "run_times": {"this_property": ["Our DFT code, HSE06 single point, 13 runs: from 9 s (7 atoms, 36 k-points) to 1.9 min (62 atoms, 1 k-point, charged cell) on 16 vCPUs (AMD EPYC), summing to 20 min.", "Our DFT code, r²SCAN single point, 10 runs: from 5 s (7 atoms, 36 k-points) to 20 s (62 atoms, 1 k-point, charged cell) on 4 vCPUs (AMD EPYC), summing to 2.8 min.", "The learned potential PET-OMat, relaxations and nudged elastic bands for a vacancy's hops, then single points of the smaller cell in MACE-MPA-0 (62 atoms, at least 2 paths, minima and saddles relaxed again with 251 atoms): 6.3 min on 16 vCPUs (AMD EPYC).", "The learned potential PET-OMat, finite-difference Hessian to precondition DFT's steps, 3 runs (62 atoms): 61 to 72 s each on 4 vCPUs (AMD EPYC), summing to 3.4 min.", "Together these used 7.4 vCPU-hours."]}}